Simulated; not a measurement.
{"formula": "SrCuSi4O10", "space_group": "P4/ncc", "property": "orbital make-up of the electronic states", "method": {"name": "r²SCAN+U (U = 3 eV on Cu), with Löwdin's projections of the states", "program": "our DFT code", "known_error": "In our tests on eleven compounds of Cr to Ni, VASP's U, which acts on other orbitals than our DFT code's, gave the d states 1 to 9 points more of the valence edge, in one made the lowest empty state another band's, and moved the d states' centre up by up to 0.4 eV and the anion's p down by up to 0.6 in the five where those were compared, while another choice of orbitals often changes a share by 10 to 60% of itself."}, "notes": ["Our DFT code projects the states on free atoms' orbitals, made orthogonal by Löwdin's method, and our own script averages over energy, so counts and shares are approximate.", "A shell's centre is the mean energy of the middle 80% of its filled states, over all its element's atoms, and its marks are the means around their 10% and 90% points. Its count includes its share of the bonds, so a formally empty shell has one too.", "What a shell has below the lowest energy that is counted, as in the 2s bands of N, O and F, is left out, so its count can be short.", "Energies are from the valence-band top, and states are counted down to −12 eV. A shell may have gaps between its marks, so its centre is a mean and needn't be a level. Weight in a distant band can pull a mark far out, and the centre too.", "The U lowers the filled states of the shell that it acts on and raises the empty ones, so these figures depend on its size.", "The shares of the highest filled and the lowest empty state are means over any states that are degenerate with them. Those within 0.3 eV can differ, since a flatter band nearby can outweigh that state.", "The rest of the states lies in shells that aren't named, such as most elements' outer s, or in no orbital, as between the atoms. Most metals' empty p shells aren't projected on, so their neighbours' counts and shares take in part of that weight.", "The empty d shell of Sr is projected on for the shares, and not for the counts.", "The d shell of Sr is wide enough to take in part of the neighbours' states, so its weight in the filled states can be too high.", "The remaining notes are on the crystal's structure and ground state.", "In our tests on ten oxides and oxychlorides of divalent Cu, the gap in r²SCAN with a U missed measured ones by 0.4 eV on average, and was from 1.0 too narrow to 0.4 too wide.", "r²SCAN+U can choose the wrong magnetic order, or give one to a crystal that really has none."], "caution": "The crystal's structure or ground state is in some doubt; see the notes after the results.", "structure": {"origin_choice": 2, "cell": {"a": 7.386, "c": 15.656}, "sites": [["Sr", "4b", 0.75, 0.25, 0], ["Cu", "4c", 0.25, 0.25, 0.0885], ["Si", "16g", 0.0081, 0.0693, 0.3496], ["O", "8f", 0.5342, 0.4658, 0.25], ["O", "16g", -0.001, 0.2131, 0.8695], ["O", "16g", 0.0156, 0.1353, 0.0863]], "relaxed_in": "r²SCAN+U (U = 3 eV on Cu)", "starting_structure": "a measured one from the Crystallography Open Database"}, "values": {"filled_shells": {"Cu 3d": {"electrons_per_atom": 9.2, "centre_eV": -3.09, "lower_mark_eV": -5.1, "upper_mark_eV": -1.3}, "Si 3p": {"electrons_per_atom": 0.9, "centre_eV": -5.42, "lower_mark_eV": -8.1, "upper_mark_eV": -2.3}, "O 2p": {"electrons_per_atom": 5.2, "centre_eV": -3.42, "lower_mark_eV": -7.5, "upper_mark_eV": -1.1}}, "shares_within_0.3_eV_of_the_valence_band_top_percent": {"O 2p": 68, "Cu 3d": 23, "Si 3p": 2, "Sr 4d": 1, "the rest": 6}, "shares_within_0.3_eV_of_the_conduction_band_bottom_percent": {"Cu 3d": 68, "O 2p": 23, "Si 3p": 2, "Sr 4d": 1, "the rest": 7}, "shares_of_the_highest_filled_state_percent": {"O 2p": 69, "Cu 3d": 23, "Si 3p": 2, "the rest": 6}, "shares_of_the_lowest_empty_state_percent": {"Cu 3d": 68, "O 2p": 22, "Si 3p": 1, "Sr 4d": 1, "the rest": 8}, "other_spins_edge_below_the_valence_band_top_eV": 0.61, "other_spins_edge_above_the_conduction_band_bottom_eV": 1.68, "top_and_bottom_have_opposite_spins": true}, "ground_state": {"method": "r²SCAN+U", "program": "our DFT code", "energy_above_hull_meV_per_atom": 0, "magnetic_order": "ferromagnetic", "kind_of_order_is_decided_in_this_method": false}, "notes_on_the_results": {"notes": ["The remaining notes are on the crystal's structure and ground state.", "The magnetic order is undecided, since the lowest states are too close to rank with confidence.", "The electrons with a U may settle in several states, and this is the lowest that a search found in this cell."]}, "run_times": {"this_property": ["Our DFT code, r²SCAN+U single point with density of states, 2 runs (64 atoms, 48 k-points, 256-point k-mesh for the density of states, spin-polarised): 7.1 to 7.2 min each on 16 vCPUs (AMD EPYC).", "Of these, the runs added for the analysis of the shells (methods run: r²SCAN+U) used 1.9 vCPU-hours.", "Of these, the runs added for the analysis of the band edges (methods run: r²SCAN+U) used 1.9 vCPU-hours.", "A calculation may also rest on runs that weren't added for it."]}}